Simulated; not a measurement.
{"material": "amorphous SiO₂/largely crystalline HfO₂ with an oxide layer of Ti, at 3.6×10¹⁴ cations/cm²", "family": "thinner and thicker dipole layers between amorphous silica and largely crystalline hafnia", "design": {"dopant": "Ti", "codopant": null, "share": 50, "cations": 4}, "added_cations_1e14_per_cm2": {"Ti": 3.63}, "method": "Learned potentials made this structure. NEP89 quenched the two films, and PET-MAD relaxed them, and then, with every mass set to 25 u, melted the middle of the stack at 5000 K, held it at 3200 K for 4.5 ps, cooled it to 1400 K in 9 ps and then to 100 K, and relaxed it. r²SCAN at 500 eV (PAW, Γ point, dipole correction) then relaxed it for up to 12 steps, towards 0.12 eV/Å. Atoms tagged 0 stayed where the potentials put them, and those tagged 2 moved as one body. The undoped stacks' and crystalline oxides' values were calculated beforehand in the DFT code, with the same PAW files. A threshold shift is the vacuum step of a blank, which is the same stack with a layer of HfO₂, less this stack's. The blank's layer has as many cations as this one. What HSE06 adds to the blank is taken from a blank with eight. No cell was tested for whether bonds still join the silica to the hafnia.", "check_against_measurements": "At this dose the method failed its check. With La, Al and Y, mean shifts from the blank were 0.165 V off, where predicting no shift gives 0.166, though the three came out in the measured order. From the stack with no layer, which wasn't the check's zero, they were 0.05 V off. The measured values were interpolated or scaled from other doses, and the other elements and quantities are unchecked at this one. Measured with Ti alone, in other stacks: about +0.25 V for 1 nm of its oxide (Maeng et al., Applied Physics Letters 96, 082905, 2010).", "limits": "There is no silicon channel, gate metal or fixed charge, and the layer was put at the interface by hand. The potentials have no explicit long-range electrostatics. PET-MAD's energies favour large dipoles more than r²SCAN's do, so it probably exaggerates differences between layers. The slab's free faces can set its gap. The melt's height is fixed by an assumed volume for each oxide, which the added thickness mostly repeats.", "note": "This is one small glass. Its step scatters from glass to glass by 0.6 to 1.2 V, depending on the layer, so only the mean of many is a prediction. A state's shares are as the DFT code divides it among the atoms, and another division would give other shares.", "zero_of_the_shifts": "The blank only adds HfO₂ to HfO₂, which should shift nothing, yet its vacuum step lies 0.21 ± 0.05 V from that of the stack with no layer, for an unknown cause. So the zero of these shifts is unsure by about that much, and those from the blank were mostly more negative than the measured ones. This layer's mean shift is negative from the blank and positive from the stack with no layer, so the calculation doesn't show which way it moves a threshold.", "threshold_shift_of_all_cells_V": {"mean": -0.083, "standard_error": 0.065, "cells": 126, "mean_from_the_stack_with_no_layer": 0.122}, "r2SCAN": {"vacuum_step_hafnia_less_silica_eV": -1.965, "slab_gap_eV": 3.615, "highest_filled_state_shares": {"O": 0.95, "Si": 0.0, "Hf": 0.04, "Ti": 0.01}, "lowest_empty_state_shares": {"O": 0.2, "Si": 0.0, "Hf": 0.06, "Ti": 0.73}, "threshold_shift_V": 0.502, "largest_force_left_eV_per_angstrom": 0.081, "dopants": {"Ti": {"effective_coordination_number": 4.41, "oxygen_bond_angstrom": 1.876, "share_of_its_oxygens_on_Si": 0.45, "share_of_its_oxygens_on_Hf": 0.65}}, "Si_O_Si_bridges": 42, "oxygens_on_one_Si": 12, "O_O_bonds": 0}, "structure_from_the_learned_potentials": {"cell_angstrom": [10.5, 10.5, 28.0], "elements": "O Si O Si O O Si Si O Si O Si O O O O Si O O O O Si Si O O O Si O O O O O Si O O O O Si O O O O Si O O Si Si Si O O O Si O O Si O O O O O O Si Si O O O O O Si Si Si Si O O O O O Hf O Hf O Hf O O O O Hf O O O Hf O O O Hf Hf O O O O O Hf O O O Hf O O O O O Hf Hf Hf Hf Hf Hf O O Hf O O O O Hf Hf O Hf O O Hf O Hf O O O O Hf Hf Hf O O O O Ti O O O O Ti O Ti Ti O O O", "tags": "110001111000001110101000011001101010100010010100000011001001111111111100121211121111221212211211111221221222122112122122212212122222111122121211111111111111", "positions_angstrom": [[3.452, 7.337, 13.243], [5.624, 4.554, 14.242], [5.775, 4.204, 5.679], [0.482, 7.724, 6.323], [7.397, 4.171, 7.689], [2.758, 3.414, 9.985], [5.918, 0.85, 10.206], [4.37, 7.962, 12.038], [5.313, 6.166, 14.714], [7.151, 4.893, 6.242], [1.87, 5.605, 8.558], [2.647, 4.184, 8.568], [4.549, 8.046, 6.58], [10.038, 4.964, 7.554], [6.596, 2.251, 9.689], [4.291, 3.971, 13.543], [6.327, 6.586, 9.991], [0.224, 9.252, 5.778], [7.481, 7.731, 9.927], [6.677, 8.81, 7.693], [6.934, 4.7, 13.337], [1.114, 0.074, 6.231], [10.056, 5.0, 5.923], [2.691, 8.866, 8.484], [0.391, 0.531, 7.599], [1.97, 10.323, 15.27], [3.545, 2.492, 13.592], [0.072, 7.45, 7.898], [1.223, 1.496, 5.45], [9.98, 5.977, 9.954], [0.77, 2.473, 11.392], [8.544, 4.627, 5.418], [3.25, 9.897, 9.72], [0.797, 4.043, 5.442], [3.23, 2.042, 12.08], [3.434, 2.932, 5.734], [7.028, 10.216, 10.016], [5.918, 7.465, 7.212], [4.088, 4.281, 7.833], [10.306, 6.548, 5.44], [7.265, 5.315, 10.36], [8.363, 1.619, 7.784], [0.286, 5.98, 8.579], [8.821, 2.114, 12.332], [2.669, 10.062, 6.284], [8.323, 5.585, 13.488], [9.507, 0.617, 8.406], [7.537, 9.067, 9.039], [5.611, 6.534, 8.504], [2.092, 7.518, 6.271], [8.942, 9.605, 8.511], [4.738, 3.371, 6.636], [5.651, 0.907, 11.793], [9.726, 1.049, 9.948], [7.131, 2.637, 8.174], [1.788, 3.089, 7.696], [9.204, 5.198, 12.211], [5.706, 2.26, 7.407], [6.842, 6.506, 6.274], [10.11, 0.756, 14.123], [4.617, 0.245, 9.392], [9.72, 2.26, 11.0], [8.729, 1.586, 13.873], [5.173, 6.848, 11.115], [4.596, 1.405, 14.2], [3.531, 8.937, 11.024], [7.454, 0.565, 13.921], [2.223, 0.63, 10.09], [2.239, 2.108, 10.827], [8.848, 5.042, 10.65], [1.808, 2.898, 6.058], [3.081, 8.616, 6.918], [2.169, 2.496, 14.429], [2.023, 9.048, 22.578], [5.734, 2.767, 18.401], [5.523, 9.046, 22.573], [5.497, 7.962, 18.277], [0.216, 6.79, 18.432], [1.94, 2.797, 18.677], [3.774, 2.649, 22.14], [1.928, 0.271, 18.829], [3.71, 1.633, 18.442], [9.057, 5.335, 14.872], [3.965, 5.517, 16.911], [3.776, 4.118, 20.749], [7.275, 4.117, 20.758], [6.514, 7.814, 14.607], [2.032, 6.605, 22.522], [2.124, 5.464, 15.237], [0.273, 4.121, 20.761], [7.272, 2.644, 22.144], [8.631, 2.674, 15.062], [5.588, 9.513, 15.154], [9.022, 6.604, 22.529], [3.725, 6.879, 18.421], [0.259, 1.702, 18.413], [3.802, 0.066, 17.162], [7.442, 8.053, 16.451], [2.081, 5.483, 18.799], [2.027, 3.797, 22.569], [7.277, 1.392, 20.558], [5.576, 9.624, 17.166], [3.781, 6.646, 20.563], [0.266, 1.395, 20.563], [7.304, 5.041, 17.116], [5.526, 5.236, 21.046], [0.271, 9.367, 20.764], [7.276, 6.645, 20.567], [7.34, 0.181, 17.017], [3.772, 9.366, 20.757], [9.021, 3.796, 22.577], [9.112, 4.101, 16.413], [2.049, 4.271, 17.061], [3.774, 7.898, 22.15], [1.926, 9.458, 17.126], [0.273, 7.9, 22.157], [9.023, 5.236, 21.053], [8.893, 8.014, 18.658], [5.524, 1.352, 22.51], [7.273, 7.897, 22.154], [3.772, 1.392, 20.558], [9.059, 0.224, 18.932], [7.275, 9.364, 20.759], [5.525, 6.602, 22.523], [9.026, 9.391, 17.27], [0.272, 2.648, 22.148], [5.577, 0.29, 18.937], [5.524, 10.48, 21.04], [0.275, 6.647, 20.572], [9.021, 9.048, 22.582], [2.022, 10.484, 21.046], [5.521, 3.794, 22.57], [7.32, 6.606, 18.409], [0.199, 8.242, 16.893], [2.044, 8.004, 18.654], [8.92, 2.73, 18.102], [2.021, 1.356, 22.514], [9.022, 10.484, 21.047], [7.347, 1.536, 18.521], [2.026, 5.237, 21.047], [5.868, 3.715, 15.581], [9.019, 1.354, 22.521], [9.018, 5.576, 18.999], [5.511, 5.485, 18.911], [0.982, 1.26, 15.186], [0.128, 0.302, 16.919], [0.573, 2.802, 16.524], [0.177, 5.275, 17.094], [5.574, 8.794, 12.823], [5.741, 0.215, 13.475], [3.299, 7.941, 16.399], [5.404, 4.216, 17.273], [3.352, 6.64, 15.035], [9.141, 3.53, 10.171], [7.908, 7.164, 13.437], [3.742, 3.061, 17.009]]}, "structure_after_r2SCAN": {"cell_angstrom": [10.5, 10.5, 28.0], "elements": "O Si O Si O O Si Si O Si O Si O O O O Si O O O O Si Si O O O Si O O O O O Si O O O O Si O O O O Si O O Si Si Si O O O Si O O Si O O O O O O Si Si O O O O O Si Si Si Si O O O O O Hf O Hf O Hf O O O O Hf O O O Hf O O O Hf Hf O O O O O Hf O O O Hf O O O O O Hf Hf Hf Hf Hf Hf O O Hf O O O O Hf Hf O Hf O O Hf O Hf O O O O Hf Hf Hf O O O O Ti O O O O Ti O Ti Ti O O O", "tags": "110001111000001110101000011001101010100010010100000011001001111111111100121211121111221212211211111221221222122112122122212212122222111122121211111111111111", "positions_angstrom": [[3.45, 7.348, 13.162], [5.645, 4.574, 14.139], [5.775, 4.204, 5.679], [0.482, 7.724, 6.323], [7.397, 4.171, 7.689], [2.76, 3.413, 9.985], [5.904, 0.855, 10.175], [4.379, 7.97, 11.971], [5.353, 6.188, 14.594], [7.151, 4.893, 6.242], [1.87, 5.605, 8.558], [2.647, 4.184, 8.568], [4.549, 8.046, 6.58], [10.038, 4.964, 7.554], [6.594, 2.257, 9.683], [4.308, 3.994, 13.442], [6.34, 6.577, 9.977], [0.224, 9.252, 5.778], [7.482, 7.733, 9.928], [6.677, 8.81, 7.693], [6.962, 4.683, 13.245], [1.114, 0.074, 6.231], [10.056, 5.0, 5.923], [2.691, 8.866, 8.484], [0.391, 0.531, 7.599], [1.976, 10.357, 15.15], [3.565, 2.516, 13.552], [0.072, 7.45, 7.898], [1.223, 1.496, 5.45], [9.976, 5.989, 9.947], [0.762, 2.479, 11.38], [8.544, 4.627, 5.418], [3.24, 9.915, 9.69], [0.797, 4.043, 5.442], [3.207, 2.003, 12.073], [3.434, 2.932, 5.734], [7.004, 10.213, 10.006], [5.918, 7.465, 7.212], [4.088, 4.281, 7.833], [10.306, 6.548, 5.44], [7.279, 5.307, 10.344], [8.363, 1.619, 7.784], [0.286, 5.98, 8.579], [8.783, 2.149, 12.265], [2.669, 10.062, 6.284], [8.344, 5.576, 13.41], [9.507, 0.617, 8.406], [7.537, 9.067, 9.039], [5.611, 6.534, 8.504], [2.092, 7.518, 6.271], [8.942, 9.605, 8.511], [4.738, 3.371, 6.636], [5.621, 0.921, 11.758], [9.73, 1.033, 9.948], [7.131, 2.637, 8.174], [1.788, 3.089, 7.696], [9.247, 5.136, 12.171], [5.706, 2.26, 7.407], [6.842, 6.506, 6.274], [10.122, 0.784, 13.994], [4.602, 0.267, 9.356], [9.72, 2.27, 10.958], [8.721, 1.593, 13.789], [5.179, 6.831, 11.095], [4.628, 1.454, 14.177], [3.541, 8.954, 10.985], [7.472, 0.545, 13.862], [2.211, 0.637, 10.068], [2.228, 2.106, 10.812], [8.861, 5.025, 10.612], [1.808, 2.898, 6.058], [3.081, 8.616, 6.918], [2.209, 2.562, 14.424], [2.025, 9.071, 22.442], [5.74, 2.771, 18.288], [5.526, 9.068, 22.438], [5.494, 7.97, 18.155], [0.224, 6.806, 18.301], [1.942, 2.802, 18.54], [3.776, 2.671, 22.004], [1.923, 0.282, 18.695], [3.717, 1.644, 18.317], [9.058, 5.358, 14.81], [3.979, 5.535, 16.762], [3.778, 4.141, 20.613], [7.278, 4.139, 20.622], [6.533, 7.835, 14.462], [2.034, 6.628, 22.386], [2.115, 5.468, 15.109], [0.275, 4.144, 20.625], [7.275, 2.666, 22.008], [8.624, 2.673, 14.986], [5.57, 9.522, 15.053], [9.025, 6.627, 22.393], [3.724, 6.888, 18.284], [0.259, 1.709, 18.284], [3.807, 0.071, 17.051], [7.437, 8.063, 16.326], [2.1, 5.491, 18.659], [2.029, 3.819, 22.434], [7.28, 1.414, 20.422], [5.585, 9.633, 17.052], [3.784, 6.669, 20.428], [0.268, 1.418, 20.427], [7.304, 5.04, 17.023], [5.528, 5.258, 20.91], [0.273, 9.389, 20.628], [7.278, 6.667, 20.431], [7.344, 0.188, 16.895], [3.774, 9.389, 20.621], [9.024, 3.818, 22.442], [9.119, 4.106, 16.324], [2.049, 4.274, 16.915], [3.777, 7.92, 22.014], [1.93, 9.471, 16.996], [0.275, 7.922, 22.021], [9.026, 5.259, 20.918], [8.893, 8.028, 18.528], [5.527, 1.375, 22.374], [7.276, 7.919, 22.018], [3.774, 1.414, 20.422], [9.064, 0.23, 18.799], [7.278, 9.386, 20.623], [5.527, 6.625, 22.387], [9.027, 9.395, 17.141], [0.274, 2.671, 22.012], [5.584, 0.298, 18.808], [5.527, 10.503, 20.905], [0.278, 6.67, 20.436], [9.024, 9.07, 22.446], [2.024, 10.506, 20.91], [5.523, 3.817, 22.434], [7.32, 6.623, 18.275], [0.208, 8.253, 16.778], [2.057, 8.026, 18.536], [8.921, 2.738, 18.006], [2.024, 1.379, 22.378], [9.024, 10.506, 20.911], [7.353, 1.548, 18.392], [2.029, 5.26, 20.912], [5.879, 3.73, 15.475], [9.022, 1.376, 22.385], [9.024, 5.59, 18.862], [5.503, 5.493, 18.779], [0.978, 1.288, 15.076], [0.128, 0.312, 16.782], [0.55, 2.813, 16.413], [0.194, 5.283, 16.983], [5.588, 8.799, 12.745], [5.735, 0.237, 13.433], [3.295, 7.942, 16.28], [5.4, 4.228, 17.167], [3.356, 6.635, 14.922], [9.162, 3.527, 10.097], [7.927, 7.152, 13.322], [3.76, 3.086, 16.908]]}, "run_times": ["melt and quench of 2 cells with the learned potential PET-MAD, 64 runs (156 atoms): 2,020 to 5,730 s each on 4 vCPUs (AMD EPYC, Intel Xeon).", "r²SCAN relaxation, 128 runs (156 atoms): 102 to 724 s each on 16 vCPUs (AMD EPYC, Intel Xeon).", "HSE06 single point, 4 runs (156 atoms): 364 to 575 s each on 16 vCPUs (AMD EPYC)."]}